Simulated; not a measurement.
{"formula": "MgCd4S5", "space_group": "I-4", "property": "point defect", "of": {"defect": "Cd vacancy"}, "method": {"name": "r²SCAN+rVV10 supercell at one k-point, searched from several starting structures in PBEsol, corrected for its size, and set against HSE06's band edges", "program": "VASP 6.6.1, with our DFT code for the band edges and the permittivity, and pydefect 0.10.1 for the correction", "known_error": "This sort of defect wasn't checked systematically, but donors' levels deeper than 0.1 eV were 0.4 eV from measured ones on average, and anion vacancies' 0.6 eV, and localised holes were up to 0.8 eV too deep; formation energies were 0.5 eV off for Schottky and Frenkel pairs, nearly all in halides, and a like calculation of neutral oxygen vacancies was 0.8 eV off."}, "notes": ["Charges from +4 to −2 were calculated, in a supercell of 50 atoms whose images lie 10.9 Å apart. There, at one mean-value k-point, away from Γ, VASP relaxed 44 defect structures with PBEsol, and then, with r²SCAN+rVV10, the best at each charge that the defect held. A relaxation stops, often at its first step in the second functional, once it is predicted to gain under 4 meV more in the first or 8 meV in the second, and that gain is counted. One that runs out of steps may have up to 50 meV left. The size correction (after Kumagai and Oba) uses a static permittivity of 8.2.", "At a charge of 0 or above, the vacancy's holes can bond the anions around it in many ways. So further starting structures brought those anions together, or moved one towards the empty site. The most promising new structures, if any, were also relaxed in r²SCAN+rVV10, and count where it finds them clearly lower. A still lower one isn't ruled out.", "The remaining notes are on the crystal's structure and ground state.", "The gap in r²SCAN+rVV10 is typically 20 to 30% too narrow, by our tests."], "caution": "Some of these results are doubtful; see the notes after them.", "structure": {"cell": {"a": 9.181, "c": 5.81}, "sites": [["Mg", "2a", 0, 0, 0], ["Cd", "8g", 0.1005, 0.2981, 0.5008], ["S", "2c", 0, 0.5, 0.25], ["S", "8g", 0.0966, 0.8053, 0.7585]], "relaxed_in": "r²SCAN+rVV10", "starting_structure": "a calculated one, made by putting other elements into a structure from the Materials Project or the Crystallography Open Database and relaxing it with the learned potential PET-OMat"}, "values": {"host_band_gap_eV": 2.58, "stable_charges": [2, 0, -1, -2], "further_charges_may_be_stable": true, "transition_levels": [{"charges": "+2/0", "above_valence_band_eV": 0.71, "below_conduction_band_eV": 1.87}, {"charges": "0/-1", "above_valence_band_eV": null, "below_conduction_band_eV": null}, {"charges": "-1/-2", "above_valence_band_eV": 1.43, "below_conduction_band_eV": 1.15, "kind": "hole localised at the defect"}], "formation_energy_with_fermi_level_at_valence_band_top_eV": {"+4": 1.53, "+3": 1.58, "+2": 1.35, "0": 2.78, "-1": 3.63, "-2": 5.06}, "formation_energy_with_fermi_level_in_mid_gap_eV": 2.34, "growth_for_these_energies": {"favours_the_defect": "most", "chemical_potentials_from_elements_at_0_K_eV": {"Cd": -1.56}, "in_equilibrium_with": ["the phases into which the crystal would decompose, in its place", "solid CdS from the Materials Project", "solid MgS from the Materials Project", "solid MgS₂ (structure by analogy)"]}, "opposite_growth": {"chemical_potentials_from_elements_at_0_K_eV": {"Cd": 0.0}, "in_equilibrium_with": ["the phases into which the crystal would decompose, in its place", "elemental Cd"], "adds_to_formation_energy_eV": 1.56}, "unpaired_electrons": {"+2": 0, "0": 0, "-1": 1, "-2": 0}, "capture_of_a_carrier": {"charge_before": -1, "captures": "electron", "zero_phonon_line_eV": 1.15, "relaxation_energy_eV": 0.58, "mean_phonon_energy_meV": 18, "huang_rhys_factor": 32.2, "classical_barrier_to_nonradiative_capture_eV": 0.14, "emission_peak_if_radiative_eV": 0.58, "emission_width_at_300_K_eV": 0.42}}, "ground_state": {"method": "r²SCAN+rVV10", "program": "our DFT code", "energy_above_hull_meV_per_atom": 14, "magnetic_order": "none"}, "notes_on_the_results": {"notes": ["Aligned by the mean electrostatic potential, HSE06's valence-band top lies 0.38 eV below r²SCAN+rVV10's, and its conduction-band bottom 0.23 eV above r²SCAN+rVV10's, whose gap is 1.97 eV with the supercell's settings. Unless it is said below, a deep level stays put while those edges move, so its depth changes by that edge's shift.", "The level (+2/0) takes more than one electron at once, and there the charge +1 lies at most 0.72 eV higher (which is what a free hole adds to the charge of 0), so the size of any negative U isn't known. The level (0/−1) isn't settled, since if the localised hole comes out too deep, it comes out too near the valence band. The crossing (0/−2) doesn't depend on that, and lies 1.14 eV above the valence-band top. At the level (−1/−2) the hole is localised on a single S (one with 3 Cd neighbours). Its energy is taken from the orbital that it empties, in the distorted cell with that orbital filled, since r²SCAN would spread it out, and moves with the valence-band top from r²SCAN to HSE06.", "At a charge of −2, its 4 nearest S (at first 2.53 Å away) move about 0.15 Å inwards. At a charge of 0, one S atom nearby moves 1.1 Å towards the site, and then has 1 S at 2.11 Å, while one other S atom moves 0.9 Å towards the site. At a charge of +2, one S atom nearby moves 2.4 Å, into the empty site, and then has 2 S at 2.10 Å. At a charge of −1 the defect has the localised hole. 74% of its orbital is on one S. The S's 3 bonds to Cd, of 2.48 Å, lengthen by 0.10 Å. The S moves 0.43 Å relative to those neighbours.", "At a charge of +4 it or the atoms near it can rearrange, but the best such structure that was found misses being stable by 0.19 eV where it comes nearest: one S atom nearby moves 2.3 Å, into the empty site, and then has 2 S at 1.99 to 2.11 Å, while one other S atom moves 2.1 Å towards the site, and 4 atoms have between them formed 3 S–S bonds of 1.99 to 2.11 Å.", "These energies put the crystal 14 meV per atom above its competing phases of other formulas, which is within the functional's error, so it is taken as level with them, which narrows the chemical potentials' range or fixes them.", "At a charge of −1 the defect can capture an electron from the conduction-band bottom, which frees 1.15 eV. The atoms then move, by 5.6 amu^½ Å in mass-weighted distance, and give 0.58 eV to phonons, so the emission peaks at 0.58 eV. Of that relaxation, 0.13 eV is the correction for the cell's size, mostly for the ions' polarisation beyond it. The motion and its forces are only those within the cell. By the forces that set off that motion, the phonons' mean energy is 18 meV, and so the Huang–Rhys factor is 32. That makes the band 0.24 eV wide at half its height in the cold, and 0.42 eV at 300 K. The two states' parabolas cross 0.14 eV up, which is the classical barrier to capture without light. Any error in HSE06's gap passes into these energies. Stiff modes rule the phonons' mean energy, so the Huang–Rhys factor is a lower bound. In our tests in GaN, this method's emission peaks were 0.15 to 0.9 eV too low.", "These numbers aren't settled, and are only for information. Counted from the valence-band top, the runs put the level (0/−1) at 0.86 eV.", "With the Fermi level less than 0.05 eV below the conduction-band bottom its energy is below zero, so it would form until it had pushed the Fermi level back.", "The size correction reaches 2.6 eV, so the energy at a charge of +4 is less sure. The charge −1 is stable by only 0.29 eV, which is within this method's error, so it may not be stable at all. Only the nearest neighbours are listed, so longer bonds may be left out. HSE06 often makes so wide a gap too narrow, by a few tenths of an eV or, in the widest, by over 2 eV, so levels may lie further from one edge or both than is given, and one just inside the true gap may be missed. The edges' error also passes into the formation energies of charged states, and of those with a shallow or localised carrier."]}, "run_times": {"this_property": ["Our DFT code, r²SCAN single point, 2 runs (10 atoms): 8 s (45 k-points) and 16 s (160 k-points) on 4 vCPUs (AMD EPYC).", "Our DFT code, r²SCAN single point with band energies, 2 runs (10 atoms, 45 k-points): 8 s (bands at 3 k-points) and 15 s (bands at 42 k-points) on 4 vCPUs (AMD EPYC).", "Our DFT code, HSE06 single point (10 atoms, 45 k-points): 36 s on 16 vCPUs (AMD EPYC).", "Our DFT code, r²SCAN single point with band energies (10 atoms, 5×5×5 k-mesh, bands at 4 k-points): 12 s on 4 vCPUs (AMD EPYC).", "Our DFT code, r²SCAN DFPT Γ-point phonons, permittivity and Born charges with their ground state (10 atoms, 81 k-points, further k-points of its own for the field's response): 50 s on 16 vCPUs (AMD EPYC).", "pydefect, finite-size charge corrections, 43 runs: 2 to 4 s each on 4 vCPUs (AMD EPYC), summing to 2.0 min.", "Its runs, timed or not, include those on the perfect crystal, and any on an element, but not those behind its hull of competing phases."]}}